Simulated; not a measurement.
{"material": "monolayer HfSe₂ on Co(0001)", "family": "contacts to monolayer semiconductors", "design": {"channel": "HfSe2", "contact": "Co", "face": null}, "system": "monolayer HfSe₂ on Co(0001)", "channel": "HfSe₂", "contact": "Co", "contact_structure": "hcp", "contact_face": "(0001)", "method": "One unstrained sheet on a slab of the contact, relaxed in r²SCAN+rVV10 by our DFT code, with 0.1 eV of Gaussian smearing, from a structure that the learned potential PET-MAD had chosen and relaxed. The free sheet's HSE06 band edges, with spin–orbit shifts from r²SCAN in VASP, are placed by the electrostatic potential at the sheet's innermost atoms. The values are the cells' weighted mean.", "check_against_measurements": {"summary": "Against published spectra of 18 monolayers on clean conductors (such as those of Bruix et al.), hole barriers were 0.20 eV off (root mean square, and 0.64 at worst), and the change from one channel to another 0.13 eV off, while three monolayer transistors' electron barriers (Xing et al. and Liu et al.) were 0.16 to 0.63 eV under the calculated ones. The change from one contact to another is much less sure: in those spectra it was 0.23 eV off, no better than predicting no change (0.20), and in devices, mostly of thicker flakes that were calculated as one sheet, it was 0.34 eV off against 0.42, a gain that rests on one laboratory's series, with only 5 of 14 large calculated changes measured at half their size or more. One more measured contact gave no result, as its relaxation didn't settle. A later comparison, with one spectrum each of MoSSe, WSSe, PtTe₂, phosphorene, arsenene and PbI₂ (such as that of Sakano et al.), was worse: their hole barriers were 0.38 eV off (0.73 for phosphorene), and a change of channel 0.41 eV, against 0.73 for predicting none. Beyond those, only the dichalcogenides of Mo and W, PtSe₂, InSe and GaSe were compared. The other properties, the metallic compounds and most of the other contacts weren't.", "properties": {"electron barrier": {"bar": "missed, with an error of 0.23 eV in a change of contact in spectra, against 0.20 for predicting no change, though it met the bar in devices and, over all the spectra, for a change of channel", "least_change_taken_as_resolved": "0.45 eV"}, "hole barrier": {"bar": "missed, with an error of 0.23 eV in a change of contact in spectra, against 0.20 for predicting no change, though it met the bar in devices and, over all the spectra, for a change of channel", "least_change_taken_as_resolved": "0.45 eV"}}, "failed": {"a barrier's change between two contacts, against spectra": "an error in a change of 0.23 eV, against a bar of 0.40 and 0.20 for predicting no change, though it beat that against devices"}}, "limits": "This is an ideal, clean and static contact to an undoped sheet, unlike a metal that is evaporated straight onto one. The free sheet's edges are moved rigidly, which leaves out the contact's screening of the gap and the mixing of their states. Barriers read from transistors can be far lower. Only pure Fe, Co and Ni have spin, and no charge density wave is looked for, though a contact's free top layer can relax into one. The sheet can shift one thin slab's work function by up to about 0.3 eV.", "caution": "Some of these results are doubtful; see the notes after them.", "definitions": "The electron barrier is the sheet's conduction edge less the Fermi level, and the hole barrier the Fermi level less its valence edge. The spacing is between the two facing planes of atoms. The work of separation parts the two without letting either relax.", "free_sheet": {"structure": "1T", "lattice_A": [3.754, 3.754], "ionisation_energy_eV": 5.908, "electron_affinity_eV": 4.772}, "values": {"electron_barrier_eV": 0.213, "hole_barrier_eV": 0.923, "work_function_of_slab_underside_eV": 5.106, "vacuum_level_change_on_adding_sheet_eV": -0.307, "rigid_work_of_separation_J_per_m2": 1.043, "spacing_between_outer_planes_A": 2.318}, "cells": [{"contact_thickness": "5 planes", "contact_strains": [-0.0023, -0.0023], "area_A2": 36.62, "weight": 0.5, "values": {"electron_barrier_eV": 0.218, "hole_barrier_eV": 0.918, "work_function_of_slab_underside_eV": 5.095, "vacuum_level_change_on_adding_sheet_eV": -0.296, "rigid_work_of_separation_J_per_m2": 1.028, "spacing_between_outer_planes_A": 2.317}, "largest_force_eV_per_A": 0.02, "structure_from_learned_potential": {"cell_A": [[-0.0, 6.503, 0.0], [-5.632, -3.251, 0.0], [0.0, 0.0, 26.946]], "symbols": ["Hf", "Se", "Se", "Hf", "Se", "Se", "Hf", "Se", "Se", "Co", "Co", "Co", "Co", "Co", "Co", "Co", "Co", "Co", "Co", "Co", "Co", "Co", "Co", "Co", "Co", "Co", "Co", "Co", "Co", "Co", "Co", "Co", "Co", "Co", "Co", "Co", "Co", "Co", "Co", "Co", "Co", "Co", "Co", "Co"], "positions_A": [[-6.133, 2.635, 18.41], [-6.186, 4.807, 19.946], [-4.294, 3.726, 16.707], [-2.423, 2.683, 18.405], [-2.413, 4.829, 19.944], [-0.537, 3.727, 16.707], [-4.324, 5.873, 18.41], [-4.277, 8.056, 19.946], [-2.416, 6.978, 16.924], [0.0, 0.005, 14.694], [-0.813, 2.338, 14.669], [-2.414, 0.464, 14.677], [-4.016, -1.397, 14.694], [-1.587, 4.645, 14.671], [-3.22, 2.782, 14.694], [-4.836, 0.911, 14.672], [-1.341, -0.464, 12.784], [-2.145, 1.858, 12.784], [-3.754, 0.0, 12.784], [-5.364, -1.858, 12.784], [-2.95, 4.18, 12.784], [-4.559, 2.322, 12.784], [-0.536, 3.716, 12.784], [0.0, 0.0, 10.836], [-0.804, 2.322, 10.836], [-2.414, 0.464, 10.836], [-4.023, -1.394, 10.836], [-1.609, 4.645, 10.836], [-3.218, 2.787, 10.836], [-4.827, 0.929, 10.836], [-1.341, -0.464, 8.887], [-2.145, 1.858, 8.887], [-3.754, 0.0, 8.887], [-5.364, -1.858, 8.887], [-2.95, 4.18, 8.887], [-4.559, 2.322, 8.887], [-0.536, 3.716, 8.887], [0.0, 0.0, 7.0], [-0.804, 2.322, 7.0], [-2.414, 0.464, 7.0], [-4.023, -1.394, 7.0], [-1.609, 4.645, 7.0], [-3.218, 2.787, 7.0], [-4.827, 0.929, 7.0]]}, "structure_after_dft": {"cell_A": [[-0.0, 6.503, 0.0], [-5.632, -3.251, 0.0], [0.0, 0.0, 26.946]], "symbols": ["Hf", "Se", "Se", "Hf", "Se", "Se", "Hf", "Se", "Se", "Co", "Co", "Co", "Co", "Co", "Co", "Co", "Co", "Co", "Co", "Co", "Co", "Co", "Co", "Co", "Co", "Co", "Co", "Co", "Co", "Co", "Co", "Co", "Co", "Co", "Co", "Co", "Co", "Co", "Co", "Co", "Co", "Co", "Co", "Co"], "positions_A": [[-6.174, 2.649, 18.692], [-6.163, 4.813, 20.217], [-4.29, 3.729, 17.028], [-2.411, 2.64, 18.69], [-2.417, 4.813, 20.217], [-0.536, 3.732, 17.043], [-4.284, 5.903, 18.688], [-4.288, 8.069, 20.216], [-2.411, 6.983, 17.123], [0.012, 0.014, 14.76], [-0.825, 2.34, 14.73], [-2.414, 0.465, 14.758], [-4.017, -1.41, 14.761], [-1.583, 4.654, 14.732], [-3.236, 2.791, 14.76], [-4.833, 0.902, 14.732], [-1.341, -0.464, 12.804], [-2.145, 1.858, 12.804], [-3.754, 0.0, 12.804], [-5.364, -1.858, 12.804], [-2.95, 4.18, 12.804], [-4.559, 2.322, 12.804], [-0.536, 3.716, 12.804], [0.0, 0.0, 10.775], [-0.804, 2.322, 10.775], [-2.414, 0.464, 10.775], [-4.023, -1.394, 10.775], [-1.609, 4.645, 10.775], [-3.218, 2.787, 10.775], [-4.827, 0.929, 10.775], [-1.341, -0.464, 8.745], [-2.145, 1.858, 8.745], [-3.754, 0.0, 8.745], [-5.364, -1.858, 8.745], [-2.95, 4.18, 8.745], [-4.559, 2.322, 8.745], [-0.536, 3.716, 8.745], [0.0, 0.0, 6.804], [-0.804, 2.322, 6.804], [-2.414, 0.464, 6.804], [-4.023, -1.394, 6.804], [-1.609, 4.645, 6.804], [-3.218, 2.787, 6.804], [-4.827, 0.929, 6.804]]}}, {"contact_thickness": "6 planes", "contact_strains": [-0.0023, -0.0023], "area_A2": 36.62, "weight": 0.5, "values": {"electron_barrier_eV": 0.209, "hole_barrier_eV": 0.928, "work_function_of_slab_underside_eV": 5.116, "vacuum_level_change_on_adding_sheet_eV": -0.319, "rigid_work_of_separation_J_per_m2": 1.059, "spacing_between_outer_planes_A": 2.32}, "largest_force_eV_per_A": 0.02, "structure_from_learned_potential": {"cell_A": [[-0.0, 6.503, 0.0], [-5.632, -3.251, 0.0], [0.0, 0.0, 28.887]], "symbols": ["Hf", "Se", "Se", "Hf", "Se", "Se", "Hf", "Se", "Se", "Co", "Co", "Co", "Co", "Co", "Co", "Co", "Co", "Co", "Co", "Co", "Co", "Co", "Co", "Co", "Co", "Co", "Co", "Co", "Co", "Co", "Co", "Co", "Co", "Co", "Co", "Co", "Co", "Co", "Co", "Co", "Co", "Co", "Co", "Co", "Co", "Co", "Co", "Co", "Co", "Co", "Co"], "positions_A": [[-6.128, 2.632, 20.351], [-6.183, 4.804, 21.886], [-4.29, 3.725, 18.647], [-2.421, 2.681, 20.347], [-2.41, 4.827, 21.885], [-0.534, 3.726, 18.648], [-4.321, 5.87, 20.35], [-4.274, 8.053, 21.887], [-2.412, 6.976, 18.865], [0.0, 0.005, 16.634], [-0.813, 2.337, 16.609], [-2.414, 0.464, 16.617], [-4.016, -1.398, 16.634], [-1.587, 4.645, 16.611], [-3.22, 2.782, 16.635], [-4.836, 0.911, 16.612], [-1.341, -0.464, 14.724], [-2.145, 1.858, 14.724], [-3.754, 0.0, 14.724], [-5.364, -1.858, 14.724], [-2.95, 4.18, 14.724], [-4.559, 2.322, 14.724], [-0.536, 3.716, 14.724], [0.0, 0.0, 12.777], [-0.804, 2.322, 12.777], [-2.414, 0.464, 12.777], [-4.023, -1.394, 12.777], [-1.609, 4.645, 12.777], [-3.218, 2.787, 12.777], [-4.827, 0.929, 12.777], [-1.341, -0.464, 10.836], [-2.145, 1.858, 10.836], [-3.754, 0.0, 10.836], [-5.364, -1.858, 10.836], [-2.95, 4.18, 10.836], [-4.559, 2.322, 10.836], [-0.536, 3.716, 10.836], [0.0, 0.0, 8.888], [-0.804, 2.322, 8.888], [-2.414, 0.464, 8.888], [-4.023, -1.394, 8.888], [-1.609, 4.645, 8.888], [-3.218, 2.787, 8.888], [-4.827, 0.929, 8.888], [-1.341, -0.464, 7.0], [-2.145, 1.858, 7.0], [-3.754, 0.0, 7.0], [-5.364, -1.858, 7.0], [-2.95, 4.18, 7.0], [-4.559, 2.322, 7.0], [-0.536, 3.716, 7.0]]}, "structure_after_dft": {"cell_A": [[-0.0, 6.503, 0.0], [-5.632, -3.251, 0.0], [0.0, 0.0, 28.887]], "symbols": ["Hf", "Se", "Se", "Hf", "Se", "Se", "Hf", "Se", "Se", "Co", "Co", "Co", "Co", "Co", "Co", "Co", "Co", "Co", "Co", "Co", "Co", "Co", "Co", "Co", "Co", "Co", "Co", "Co", "Co", "Co", "Co", "Co", "Co", "Co", "Co", "Co", "Co", "Co", "Co", "Co", "Co", "Co", "Co", "Co", "Co", "Co", "Co", "Co", "Co", "Co", "Co"], "positions_A": [[-6.172, 2.647, 20.674], [-6.161, 4.81, 22.202], [-4.288, 3.726, 19.008], [-2.41, 2.636, 20.673], [-2.414, 4.81, 22.202], [-0.533, 3.728, 19.025], [-4.28, 5.899, 20.671], [-4.287, 8.066, 22.202], [-2.409, 6.979, 19.107], [0.01, 0.01, 16.737], [-0.82, 2.339, 16.712], [-2.414, 0.465, 16.738], [-4.019, -1.408, 16.738], [-1.586, 4.65, 16.713], [-3.232, 2.791, 16.737], [-4.834, 0.907, 16.713], [-1.341, -0.464, 14.8], [-2.145, 1.858, 14.8], [-3.754, 0.0, 14.8], [-5.364, -1.858, 14.8], [-2.95, 4.18, 14.8], [-4.559, 2.322, 14.8], [-0.536, 3.716, 14.8], [0.0, 0.0, 12.727], [-0.804, 2.322, 12.727], [-2.414, 0.464, 12.727], [-4.023, -1.394, 12.727], [-1.609, 4.645, 12.727], [-3.218, 2.787, 12.727], [-4.827, 0.929, 12.727], [-1.341, -0.464, 10.766], [-2.145, 1.858, 10.766], [-3.754, 0.0, 10.766], [-5.364, -1.858, 10.766], [-2.95, 4.18, 10.766], [-4.559, 2.322, 10.766], [-0.536, 3.716, 10.766], [0.0, 0.0, 8.696], [-0.804, 2.322, 8.696], [-2.414, 0.464, 8.696], [-4.023, -1.394, 8.696], [-1.609, 4.645, 8.696], [-3.218, 2.787, 8.696], [-4.827, 0.929, 8.696], [-1.341, -0.464, 6.77], [-2.145, 1.858, 6.77], [-3.754, 0.0, 6.77], [-5.364, -1.858, 6.77], [-2.95, 4.18, 6.77], [-4.559, 2.322, 6.77], [-0.536, 3.716, 6.77]]}}], "notes_on_the_results": {"notes": ["in the slab's own method the sheet's conduction edge lies at +0.04 eV from the Fermi level, so with 0.1 eV of smearing electrons enter that band and hold the Fermi level there; the electron barrier uses HSE06's edge with its spin–orbit shift, which lies at +0.17 eV from that one", "the sheet is chemically bound, by over 1 J/m², so mixed states may lie in its gap, and the barriers only say where the free sheet's edges would lie"]}, "run_times": ["starting structure from the learned potential PET-MAD, 2 runs (44 to 51 atoms): 34 to 41 s each on 16 vCPUs (AMD EPYC).", "r²SCAN+rVV10 relaxation in our DFT code (44 atoms): 906 s on 16 vCPUs (AMD EPYC).", "r²SCAN+rVV10 single point in our DFT code, 2 runs (44 to 51 atoms): 490 to 503 s each on 60 vCPUs (AMD EPYC).", "r²SCAN+rVV10 single points on the whole and its two parts in our DFT code (44 atoms): 624 s on 16 vCPUs (AMD EPYC).", "r²SCAN+rVV10 relaxation in our DFT code (51 atoms): 469 s on 60 vCPUs (AMD EPYC).", "r²SCAN+rVV10 single points on the whole and its two parts in our DFT code (51 atoms): 439 s on 60 vCPUs (AMD EPYC)."]}